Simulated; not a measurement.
{"formula": "SrPtCuGa2", "space_group": "P4/nmm", "property": "relaxed structure and formation energy", "method": {"name": "r²SCAN", "program": "our DFT code", "known_error": "On alloys and other crystals with few anions or none in our tests, it missed measured formation enthalpies by 0.05 eV per atom and volumes by 1.5% on average. Its competing phases and elements may have used any of our builds. Put on one zero, their energies agreed within 0.13 meV per atom in nine of ten, but about one magnetic run in fifty ended in another state."}, "notes": ["A learned potential took the relaxation's first steps, and DFT finished it. No distortion of lower symmetry was looked for, except any that an order of spins or orbitals brings, so the crystal may be unstable against one.", "The values with spin–orbit coupling rest on a further run, with no atom moved. All the others leave it out. In our tests on six compounds, our DFT code and VASP differed by 0.01 eV per atom on average in the coupling's effect on the formation energy.", "The hull is built from a list of measured and predicted phases of these elements, in the same method. Most of those were relaxed by a learned potential and then loosely by DFT, which in a few left the potential's cell as it was.", "In our tests the cohesive energies of 22 transition metals missed by 0.4 eV per atom on average, and a compound carries its elements' errors in proportion.", "The states at the Fermi level are averaged over about 0.1 eV.", "A label such as Ga1 counts that element's sites, in the structure's order.", "The formation energy is relative to fcc Sr (ferromagnetic in r²SCAN, unlike the real metal; the moments lower that metal by about 8 meV per Sr atom), fcc Pt, fcc Cu and α-Ga.", "Our list of phases has no other structure of this formula, so none was compared."], "values": {"formation_energy_eV_per_atom": -0.652, "energy_above_hull_meV_per_atom": 17, "cohesive_energy_eV_per_atom": 4.06, "band_gap_eV": 0.0, "states_at_fermi_level_per_eV_per_atom": 0.43, "unenhanced_sommerfeld_coefficient_mJ_per_K2_per_mol_of_atoms": 1.01, "density_g_per_cm3": 8.34, "volume_Å3_per_atom": 19.34, "magnetic_order": "none", "formation_energy_with_spin_orbit_eV_per_atom": -0.64, "band_gap_with_spin_orbit_eV": 0.0, "states_at_fermi_level_with_spin_orbit_per_eV_per_atom": 0.42, "dimensions_of_bonding": 3, "is_polar": false, "nearest_neighbours_Å": {"Cu–Ga": 2.47, "Pt–Ga": 2.53, "Sr–Cu": 3.28}, "neighbours": {"Sr": "4 Cu at 3.28 Å, 9 Ga (4 at 3.35, 4 at 3.39 and 1 at 3.52 Å) and 4 Pt at 3.36 Å", "Pt": "5 Ga (1 at 2.53 and 4 at 2.57 Å) and 4 Sr at 3.36 Å", "Cu": "4 Ga at 2.47 Å, 4 Cu at 3.13 Å and 4 Sr at 3.28 Å", "Ga1": "4 Pt at 2.57 Å, 4 Ga at 3.13 Å and 4 Sr at 3.35 Å", "Ga2": "4 Cu at 2.47 Å, 1 Pt at 2.53 Å and 5 Sr (4 at 3.39 and 1 at 3.52 Å)"}, "lowest_mixture_of_other_formulas": [{"formula": "SrPtGa2", "space_group": "Cmcm", "share_of_atoms": 0.8, "formation_energy_eV_per_atom": -0.835, "structure_is_by_analogy": true}, {"formula": "Cu", "share_of_atoms": 0.2}], "energy_above_that_mixture_meV_per_atom": 17}, "structure": {"origin_choice": 2, "cell": {"a": 4.428, "c": 9.862}, "sites": [["Sr", "2c", 0.25, 0.25, 0.2447], ["Pt", "2c", 0.25, 0.25, 0.6319], ["Cu", "2a", 0.75, 0.25, 0], ["Ga", "2b", 0.75, 0.25, 0.5], ["Ga", "2c", 0.25, 0.25, 0.8879]], "relaxed_in": "r²SCAN", "before_relaxation": {"source": "a calculated one from the Open Quantum Materials Database", "space_group": "P4/nmm", "origin_choice": 2, "cell": {"a": 4.445, "c": 10.043}, "sites": [["Sr", "2c", 0.25, 0.25, 0.2449], ["Pt", "2c", 0.25, 0.25, 0.6319], ["Cu", "2a", 0.75, 0.25, 0], ["Ga", "2b", 0.75, 0.25, 0.5], ["Ga", "2c", 0.25, 0.25, 0.8855]]}}, "notes_on_the_results": {"notes": ["No lower state came from starting with parallel spins."]}, "run_times": {"relaxation_and_ground_state": ["The learned potential PET-MAD, first guess at the structure, which DFT may not use (10 atoms): 15 s on 4 vCPUs (AMD EPYC).", "Our DFT code, r²SCAN single point, 5 runs (10 atoms): from 11 s (192 k-points, light settings) to 24 s (486 k-points) on 4 vCPUs (AMD EPYC), summing to 82 s.", "Our DFT code, r²SCAN relaxation (10 atoms, 196 k-points, 4 steps): 20 s on 4 vCPUs (AMD EPYC).", "Our DFT code, r²SCAN relaxation (10 atoms, 486 k-points, 5 steps): 8 s on 16 vCPUs (AMD EPYC).", "Our DFT code, r²SCAN single point with band energies (10 atoms, 256 k-points, bands at 126 k-points): 12 s on 16 vCPUs (AMD EPYC).", "Our DFT code, r²SCAN single point with density of states (10 atoms, 147 k-points, 1,176-point k-mesh for the density of states): 9 s on 16 vCPUs (AMD EPYC).", "Our DFT code, r²SCAN+SOC single point with density of states (10 atoms, 147 k-points, 1,176-point k-mesh for the density of states): 38 s on 16 vCPUs (AMD EPYC).", "Together these used 26 vCPU-minutes."]}}